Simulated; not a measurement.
{"property": "adsorption energy", "adsorbate": "NO", "adsorbate_name": "nitric oxide", "adsorbate_formula": "NO", "surface": "bare W(110)", "series": ["Adsorption of light diatomic gases on bare W(110), changing the molecule", "Adsorption of NO on the close-packed faces of bare metals, changing the metal", "Adsorption of NO on the metals, nitrides and oxides that meet in selective deposition, changing the surface"], "definition": "The energy of the slab with one adsorbate, less those of the relaxed clean slab and the free adsorbate, so that a negative one means binding. It has no zero-point, thermal or spin–orbit term.", "method": "Plane-wave PAW DFT, with a dipole correction and Gaussian smearing of 0.2 eV, extrapolated to none. r²SCAN+rVV10 relaxed the slabs at a cutoff of 570 eV with a Γ-centred 3×3 mesh. rev-vdW-DF2, vdW-DF2 and RPBE each relaxed the lowest structure and its references again, with no search of its own (so a looser form may be lower in it) and with the slab scaled to its own lattice, at 510 eV (570 for vdW-DF2). The free adsorbate is in a box, at Γ with 0.01 eV of smearing. The DFT code's cutoffs are the middle of a smooth edge, and its single points have its search for lower electronic states. The slab's runs have no spin, and that with the adsorbate was tested for a magnetic state.", "slab": "The slab was cut from the bulk crystal, with 4 atomic layers. The lowest 2 are held at the bulk's places. Its cell has 64 W, and one adsorbate on one side, which is 0.88 per nm².", "search": "The learned potential PET-MAD with D3 and another learned potential proposed poses from 208 starts and 24 further moves. DFT took a few steps in 12 trials, and went on to relax 5. The search was for the whole molecule, and didn't look for its reactions, whose products may lie much lower. Starts were put in contact, so a barrier may lie between the gas and a structure here.", "known_errors": "Against 21 measured energies of atoms, CH₃, CO and NO on late transition metals, most at a higher coverage than ours, r²SCAN+rVV10 failed our check. It missed them by 0.55 eV on average (23% of their mean), always binding too strongly, and changes between like cases by 0.14 eV (38%). The other methods' errors in the energies were 20% in rev-vdW-DF2, 8% in vdW-DF2 and 8% in RPBE. For CO and NO alone r²SCAN+rVV10's error was 51%, and it put CO on another site on 4 of 5 metals where it is measured on top. Against the RPA on its own structures, on Cu, Ru, Mo and TiN, r²SCAN+rVV10 bound molecules more strongly by 0.42 eV on average (44%, in 38 cases), and atoms and radicals by 0.45 eV (12%, in 17). rev-vdW-DF2 did so by 21% and 13%. In 70 random cases, two searches that were at least as thorough as this one differed by over 0.05 eV in five (by up to 1.2 eV, or about 50%), and in a sixth only one of them found a minimum with the molecule whole. So a lower structure is missed in a few per cent or more. In 25 cases, 1.3 to 2 times the area moved the energy by 0.02 eV on average (1%), and 0.19 at most. On ten metallic faces two more held layers moved CO's and O's energies by 0.06 eV on average (2%), and by 0.13 at most.", "adsorption_energy_eV": {"r²SCAN+rVV10": -3.92, "rev-vdW-DF2": -3.78, "vdW-DF2": null, "RPBE": -3.07}, "why_null": {"vdW-DF2": "It didn't keep this form in that functional. It is split into N (bonded to the surface's W) and O (bonded to the surface's W). Within the adsorbate 1 N–O bond opened."}, "agreement": "The 3 functionals agree on the sign. They span 0.85 eV, or 22% of r²SCAN+rVV10's value.", "lower_product_from_another_start": {"about": "So in r²SCAN+rVV10 the whole adsorbate is at best metastable. The barrier to this wasn't calculated and may be high, and other products may lie lower.", "binding": "It is split into N (bonded to the surface's W) and O (bonded to the surface's W). Within the adsorbate 1 N–O bond opened.", "energy_from_the_same_zero_eV": {"r²SCAN+rVV10": -7.71, "rev-vdW-DF2": -7.28, "vdW-DF2": -6.74, "RPBE": -6.44}}, "log10_of_the_desorption_rate_per_s": {"about": "Only an estimate, which takes the binding energy for the barrier. Its prefactor of 1e15 per second is assumed, and could be off by two or three powers of ten. Each 0.1 eV of error in the energy is about another, and r²SCAN+rVV10 mostly binds too strongly, so the true rate is probably higher, and may lie outside the range. A reaction may come first.", "150 °C": {"r²SCAN+rVV10": -32, "range_over_the_functionals": [-32, -22]}, "300 °C": {"r²SCAN+rVV10": -19, "range_over_the_functionals": [-19, -12]}}, "in_r²SCAN+rVV10": {"geometry": {"about": "A bond here is a distance within 0.4 Å of the sum of two covalent radii, or 0.3 Å with H.", "binding": "Its O is bonded to 1 W of the surface; its N is bonded to 3 W of the surface.", "bonds_to_the_surface": {"adsorbate O to surface W": {"ang": [1.96], "bond_index_ICOBI": [0.69]}, "adsorbate N to surface W": {"ang": [2.02, 2.04, 2.22], "bond_index_ICOBI": [0.73, 0.65, 0.33]}}, "height_of_its_lowest_N_over_the_outermost_W_ang": 1.29, "its_most_changed_bonds_free_and_adsorbed_ang": {"N–O": [[1.146, 1.442]]}, "largest_move_in_the_slab_but_for_H_ang": {"W": 0.14}, "shortest_distance_to_its_periodic_images_ang": 9.8}, "parts_of_the_energy_eV": {"straining_the_slab": 0.28, "straining_the_adsorbate": 2.37, "joining_the_two_in_those_shapes": -6.57}, "rVV10's_term_within_the_whole_eV": -0.2, "bader_charges_e": {"net_on_the_adsorbate's_atoms": -1.48, "at_its_closest_bonds_before_and_after": {"adsorbate O": [-0.45, -0.65], "adsorbate N": [0.45, -0.83], "surface W": [-0.06, 0.55]}}, "dipole_of_the_free_adsorbate_debye": 0.18, "work_function_clean_and_covered_eV": [4.99, 5.14], "d_band_centre_of_the_clean_site_from_the_fermi_level_eV": {"W": 0.0}, "moments_muB": {"free_adsorbate": 1.0, "clean_slab": 0.0, "slab_with_the_adsorbate": 0.0, "of_which_on_the_adsorbate_by_hirshfeld": 0.0}, "vibrations": {"about": "Harmonic and unscaled. The slab is fixed. Modes against the surface are rough, and those under 100 cm⁻¹ aren't listed.", "free_per_cm": [1957], "adsorbed_per_cm": [821, 532, 511, 401, 287, 132], "change_of_zero_point_energy_on_adsorption_eV": 0.05}, "structure": {"about": "In Å, from the slab's nearest atom, with z along the outward normal.", "cell_ang": [[10.951, 0.0, 0.0], [-3.65, 10.325, 0.0], [0.0, 0.0, 24.0]], "adsorbate": ["N -0.43 -1.84 1.16", "O -0.39 -0.57 1.84"], "nearest_atoms_of_the_slab": ["W 0.00 0.00 0.00", "W -1.83 -2.58 -0.08", "W 0.98 -2.65 -0.08", "W -2.80 0.03 -0.13", "W -0.91 -1.31 -2.29", "W -0.90 -5.20 -0.16", "W -0.91 2.57 -0.15", "W 2.74 -0.02 -0.15", "W 0.00 -3.89 -2.29", "W 1.82 -1.30 -2.28"]}}, "as_the_other_functionals_relaxed_it": {"rev-vdW-DF2": {"lattice_longer_by_percent": 0.3, "bond_from_its_O_to_W_ang": 1.97}, "RPBE": {"lattice_longer_by_percent": 1.1, "bond_from_its_O_to_W_ang": 1.98}}, "orbital_levels_from_the_vacuum_eV": {"about": "An empty level within 1.2 eV of the vacuum is left out.", "r²SCAN+rVV10": {"free_adsorbate": {"highest_filled": -4.91, "lowest_empty": -3.91}}}, "runs_below": "They are those on the slab with its adsorbate, and any that ran out of memory. The references' had like inputs, and are left out with their warnings. The first steps were stopped after six on purpose, which the DFT code can call a failure.", "run_times": ["relaxations with a learned potential, and not DFT (66 atoms): 19 s on one shared H100.", "search for poses with the learned potential PET-MAD-S 1.6.0 and D3 (66 atoms): 500 s on 16 vCPUs (AMD EPYC).", "r²SCAN+rVV10 first steps from several poses in the DFT code, 4 runs (66 atoms): 591 to 1,675 s each on 16 vCPUs (AMD EPYC).", "r²SCAN+rVV10 relaxation, 4 runs (66 atoms): 281 to 1,578 s each on 16 vCPUs (AMD EPYC, Intel Xeon).", "r²SCAN+rVV10 forces at displaced structures, for vibrations, in the DFT code (66 atoms): 839 s on 16 vCPUs (AMD EPYC).", "r²SCAN+rVV10 single point (66 atoms): 596 s on 16 vCPUs (AMD EPYC).", "r²SCAN+rVV10 single point (66 atoms): 293 s on 8 vCPUs (AMD EPYC).", "rev-vdW-DF2 relaxation, 2 runs (66 atoms): 254 to 460 s each on 8 vCPUs (Intel Xeon).", "rev-vdW-DF2 single point, 2 runs (66 atoms): 98 to 119 s each on 8 vCPUs (AMD EPYC, Intel Xeon).", "vdW-DF2 relaxation, 2 runs (66 atoms): 391 to 1,094 s each on 8 vCPUs (AMD EPYC, Intel Xeon).", "vdW-DF2 single point, 2 runs (66 atoms): 90 to 154 s each on 8 vCPUs (AMD EPYC).", "RPBE relaxation, 2 runs (66 atoms): 197 to 363 s each on 8 vCPUs (AMD EPYC, Intel Xeon).", "RPBE single point, 2 runs (66 atoms): 82 to 92 s each on 8 vCPUs (AMD EPYC)."]}